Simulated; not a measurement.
{"material": "amorphous SiO₂/largely crystalline HfO₂ with an oxide layer of 75% Pr and 25% Ba", "family": "dipole layers between amorphous silica and largely crystalline hafnia", "design": {"dopant": "Ba", "codopant": "Pr", "share": 75}, "added_cations_1e14_per_cm2": {"Ba": 1.81, "Pr": 5.44}, "method": "Learned potentials made this structure. NEP89 quenched the two films, and PET-MAD relaxed them, and then, with every mass set to 25 u, melted the middle of the stack at 5000 K, held it at 3200 K for 4.5 ps, cooled it to 1400 K in 9 ps and then to 100 K, and relaxed it. r²SCAN in our DFT code at 500 eV (PAW, Γ point, dipole correction) then relaxed it for up to 12 steps, towards 0.12 eV/Å. Atoms tagged 0 stayed where the potentials put them, and those tagged 2 moved as one body. The undoped stacks' and crystalline oxides' values were calculated beforehand in our DFT code, with the same PAW files. A threshold shift is the vacuum step of a blank, which is the same stack with a layer of HfO₂, less this stack's. The learned potential is poor for open 4f shells, so it melted La in place of Pr, and only the DFT relaxation tells the two apart. There Pr is trivalent, with its 4f electrons held in the core, so their levels are left out of the gap.", "check_against_measurements": "This method missed its check: for six elements, differences between mean shifts were 0.32 V off, where 0.25 was allowed and predicting no change gives 0.44. That supports a large change's direction, and not its size. The other quantities are unchecked. No measured shift was compared for Ba. No measured shift was compared for Pr.", "limits": "There is no silicon channel, gate metal or fixed charge, and the layer was put at the interface by hand. The potentials have no explicit long-range electrostatics. PET-MAD's energies favour large dipoles more than r²SCAN's do, so it probably exaggerates differences between layers. The slab's free faces can set its gap. The melt's height is fixed by an assumed volume for each oxide, which the added thickness mostly repeats.", "note": "This is one small glass. Its step scatters from glass to glass by 0.6 to 1.2 V, depending on the layer, so only the mean of many is a prediction. A state's shares are as our DFT code divides it among the atoms, and another division would give other shares.", "caution": "Some of these results are doubtful; see the notes after them.", "zero_of_the_shifts": "The blank only adds HfO₂ to HfO₂, which should shift nothing, yet its vacuum step lies 0.26 ± 0.05 V from that of the stack with no layer, for an unknown cause. So the zero of these shifts is unsure by about that much, and those from the blank were mostly more negative than the measured ones.", "threshold_shift_of_all_cells_V": {"mean": -0.905, "standard_error": 0.081, "cells": 128, "mean_from_the_stack_with_no_layer": -0.641}, "r2SCAN": {"vacuum_step_hafnia_less_silica_eV": -0.682, "slab_gap_eV": 4.186, "highest_filled_state_shares": {"Si": 0.0, "O": 0.95, "Hf": 0.05, "Pr": 0.0, "Ba": 0.0}, "lowest_empty_state_shares": {"Si": 0.02, "O": 0.5, "Hf": 0.21, "Pr": 0.26, "Ba": 0.01}, "threshold_shift_V": -1.183, "largest_force_left_eV_per_angstrom": 0.116, "dopants": {"Ba": {"effective_coordination_number": 6.93, "oxygen_bond_angstrom": 2.755, "share_of_its_oxygens_on_Si": 0.87, "share_of_its_oxygens_on_Hf": 0.2}, "Pr": {"effective_coordination_number": 5.39, "oxygen_bond_angstrom": 2.405, "share_of_its_oxygens_on_Si": 0.69, "share_of_its_oxygens_on_Hf": 0.52}}, "Si_O_Si_bridges": 37, "oxygens_on_one_Si": 22, "O_O_bonds": 0}, "structure_from_the_learned_potentials": {"cell_angstrom": [10.5, 10.5, 30.0], "elements": "Si O O O O Si O Si O O O O O O O O Si O O O O Si Si O Si Si Si Si O O O O O O O O O Si O O O Si Si O O O Si O Si Si Si Si O O Si O O O O O O O Si Si O O Si Si O Si O O O O O O O Hf O O O O O O Hf Hf Hf Hf Hf Hf Hf O O Hf Hf Hf Hf Hf Hf Hf Hf Hf Hf O O O O O Hf O O O Hf O O Hf O O O O O O O O O O O O O Hf O O Hf O O O O O Hf O O O O O Pr O Pr Pr O O O O Pr O O Ba O Pr Pr O Ba O O", "tags": "0000011001100101111111111000100010000001101111100111010010010100111111102211121211121211122221211111122122122111212211122212221222112222111221121111111111111111111", "positions_angstrom": [[9.438, 1.567, 7.586], [3.667, 6.087, 7.746], [10.252, 8.343, 5.966], [7.912, 2.169, 7.739], [0.241, 3.894, 8.867], [1.06, 7.056, 11.482], [2.11, 3.786, 12.289], [0.986, 3.529, 7.494], [6.335, 0.138, 7.501], [7.657, 7.704, 10.54], [3.63, 2.28, 10.541], [3.45, 8.221, 9.269], [4.907, 9.695, 5.609], [2.71, 1.192, 12.771], [9.073, 8.654, 8.465], [1.019, 1.924, 11.043], [6.088, 4.689, 15.8], [5.597, 7.98, 12.063], [1.328, 6.036, 10.197], [5.544, 3.181, 11.921], [7.703, 4.77, 15.793], [6.284, 6.93, 11.072], [0.271, 8.237, 14.923], [9.946, 8.884, 13.718], [10.497, 5.155, 9.815], [6.342, 1.71, 7.856], [2.511, 9.424, 8.679], [1.383, 8.343, 6.169], [2.208, 8.025, 11.952], [2.467, 2.821, 7.616], [5.47, 8.047, 7.549], [5.261, 2.635, 7.04], [0.408, 6.638, 15.219], [9.355, 0.16, 6.806], [1.267, 4.969, 6.82], [10.402, 2.577, 6.73], [9.43, 6.233, 9.206], [3.481, 10.419, 6.021], [10.253, 1.352, 8.98], [1.714, 10.221, 9.84], [5.399, 6.555, 9.747], [2.72, 5.62, 6.499], [6.377, 4.257, 12.812], [10.041, 4.438, 11.205], [5.998, 2.007, 9.429], [5.434, 0.543, 11.545], [2.453, 2.326, 11.631], [7.583, 8.795, 6.22], [6.082, 9.27, 6.685], [5.22, 1.967, 10.845], [5.598, 9.756, 15.719], [9.104, 7.687, 9.782], [2.229, 6.995, 5.735], [9.881, 0.045, 11.327], [9.071, 9.065, 6.877], [2.196, 9.582, 5.45], [10.399, 3.399, 13.6], [1.453, 8.596, 7.775], [3.56, 4.339, 5.833], [6.651, 5.562, 11.885], [3.37, 10.364, 7.661], [10.219, 7.883, 10.956], [4.518, 7.212, 8.558], [3.714, 2.834, 6.52], [4.666, 10.343, 14.537], [5.327, 5.927, 16.526], [1.091, 3.117, 16.443], [0.542, 4.369, 12.495], [1.165, 1.7, 15.632], [0.385, 0.65, 10.26], [10.12, 8.762, 16.335], [3.457, 1.497, 5.59], [0.323, 9.851, 22.523], [3.827, 2.078, 22.731], [2.544, 7.152, 17.182], [9.137, 8.697, 20.785], [4.633, 1.015, 19.727], [7.326, 0.605, 24.112], [4.023, 3.472, 18.824], [7.321, 9.851, 22.525], [5.979, 0.415, 16.877], [8.704, 6.11, 20.831], [8.869, 1.095, 14.468], [5.573, 7.012, 24.543], [7.415, 7.748, 20.265], [3.825, 0.604, 24.11], [0.287, 9.85, 20.292], [9.143, 2.513, 18.698], [2.555, 2.096, 19.148], [2.074, 8.442, 23.007], [9.074, 3.196, 23.027], [9.072, 4.57, 24.496], [2.075, 1.755, 24.547], [8.842, 3.051, 14.947], [5.574, 8.442, 23.007], [2.089, 7.263, 19.22], [5.404, 2.01, 18.088], [7.345, 4.439, 20.345], [5.196, 7.321, 18.023], [3.72, 4.674, 20.453], [3.907, 9.836, 20.449], [7.323, 5.862, 24.122], [3.823, 5.862, 24.121], [5.611, 8.55, 20.853], [9.073, 7.011, 24.542], [5.572, 9.816, 24.474], [1.885, 5.762, 20.619], [2.072, 4.57, 24.496], [5.575, 3.194, 23.028], [2.235, 3.245, 20.803], [3.97, 6.297, 19.284], [2.075, 0.469, 20.167], [0.323, 5.861, 24.12], [0.3, 6.361, 18.818], [3.822, 4.602, 22.542], [0.325, 0.605, 24.11], [9.662, 0.652, 19.248], [7.117, 2.683, 19.078], [9.187, 3.373, 20.859], [0.323, 4.603, 22.541], [5.574, 4.57, 24.496], [7.324, 4.604, 22.541], [2.122, 8.553, 20.905], [0.324, 2.08, 22.732], [9.077, 9.814, 24.475], [2.073, 7.011, 24.541], [3.793, 8.784, 18.772], [3.824, 7.326, 22.726], [0.323, 7.325, 22.724], [9.074, 8.441, 23.008], [6.545, 6.053, 19.418], [10.249, 4.008, 16.169], [2.076, 3.194, 23.027], [9.075, 1.754, 24.549], [7.324, 7.325, 22.724], [7.326, 2.08, 22.733], [2.341, 4.084, 16.076], [8.617, 2.064, 16.865], [10.385, 5.159, 20.434], [5.577, 1.754, 24.55], [2.075, 9.817, 24.476], [5.538, 3.809, 20.968], [7.058, 8.298, 18.352], [3.819, 9.85, 22.522], [8.434, 10.227, 16.782], [0.951, 8.97, 18.666], [2.749, 6.244, 15.276], [3.859, 9.496, 12.416], [7.042, 9.246, 15.213], [3.421, 1.333, 17.412], [9.062, 4.545, 18.765], [0.836, 5.973, 12.742], [2.39, 9.685, 16.928], [5.484, 4.67, 14.197], [1.82, 8.84, 14.797], [7.667, 9.738, 12.64], [0.896, 2.752, 18.096], [9.432, 6.132, 17.0], [0.372, 0.592, 13.517], [5.648, 3.271, 16.454], [3.858, 2.31, 14.803], [4.719, 8.568, 16.393], [7.653, 3.52, 13.4]]}, "structure_after_r2SCAN": {"cell_angstrom": [10.5, 10.5, 30.0], "elements": "Si O O O O Si O Si O O O O O O O O Si O O O O Si Si O Si Si Si Si O O O O O O O O O Si O O O Si Si O O O Si O Si Si Si Si O O Si O O O O O O O Si Si O O Si Si O Si O O O O O O O Hf O O O O O O Hf Hf Hf Hf Hf Hf Hf O O Hf Hf Hf Hf Hf Hf Hf Hf Hf Hf O O O O O Hf O O O Hf O O Hf O O O O O O O O O O O O O Hf O O Hf O O O O O Hf O O O O O Pr O Pr Pr O O O O Pr O O Ba O Pr Pr O Ba O O", "tags": "0000011001100101111111111000100010000001101111100111010010010100111111102211121211121211122221211111122122122111212211122212221222112222111221121111111111111111111", "positions_angstrom": [[9.438, 1.567, 7.586], [3.667, 6.087, 7.746], [10.252, 8.343, 5.966], [7.912, 2.169, 7.739], [0.241, 3.894, 8.867], [1.119, 7.127, 11.442], [2.19, 3.918, 12.228], [0.986, 3.529, 7.494], [6.335, 0.138, 7.501], [7.689, 7.786, 10.535], [3.744, 2.454, 10.514], [3.45, 8.221, 9.269], [4.907, 9.695, 5.609], [2.804, 1.342, 12.73], [9.073, 8.654, 8.465], [1.148, 2.045, 10.929], [6.297, 5.006, 15.725], [5.614, 8.075, 12.057], [1.344, 6.068, 10.168], [5.67, 3.261, 11.94], [7.911, 5.129, 15.718], [6.307, 7.034, 11.058], [0.613, 8.55, 14.822], [10.166, 9.093, 13.661], [10.517, 5.172, 9.806], [6.342, 1.71, 7.856], [2.511, 9.424, 8.679], [1.383, 8.343, 6.169], [2.303, 8.06, 11.898], [2.467, 2.821, 7.616], [5.47, 8.047, 7.549], [5.261, 2.635, 7.04], [0.777, 6.967, 15.157], [9.355, 0.16, 6.806], [1.267, 4.969, 6.82], [10.402, 2.577, 6.73], [9.43, 6.233, 9.206], [3.481, 10.419, 6.021], [10.253, 1.352, 8.98], [1.744, 10.261, 9.827], [5.424, 6.599, 9.749], [2.72, 5.62, 6.499], [6.489, 4.395, 12.783], [10.08, 4.46, 11.2], [6.056, 2.029, 9.43], [5.452, 0.623, 11.552], [2.547, 2.461, 11.575], [7.583, 8.795, 6.22], [6.082, 9.27, 6.685], [5.299, 2.05, 10.856], [5.879, 10.05, 15.67], [9.131, 7.698, 9.777], [2.229, 6.995, 5.735], [9.996, 0.205, 11.391], [9.071, 9.065, 6.877], [2.196, 9.582, 5.45], [10.521, 3.471, 13.565], [1.453, 8.596, 7.775], [3.56, 4.339, 5.833], [6.749, 5.67, 11.83], [3.37, 10.364, 7.661], [10.274, 7.955, 10.908], [4.518, 7.212, 8.558], [3.714, 2.834, 6.52], [4.947, 10.598, 14.467], [5.521, 6.246, 16.434], [1.313, 3.377, 16.352], [0.621, 4.467, 12.457], [1.38, 1.927, 15.606], [0.462, 0.736, 10.259], [10.557, 9.173, 16.236], [3.457, 1.497, 5.59], [0.622, 10.253, 22.428], [4.126, 2.479, 22.636], [2.824, 7.51, 17.11], [9.443, 9.085, 20.697], [4.926, 1.369, 19.643], [7.625, 1.007, 24.016], [4.316, 3.807, 18.726], [7.62, 10.253, 22.429], [6.268, 0.74, 16.785], [8.99, 6.495, 20.727], [9.01, 1.299, 14.531], [5.872, 7.414, 24.447], [7.731, 8.143, 20.168], [4.124, 1.005, 24.015], [0.597, 10.235, 20.209], [9.405, 2.857, 18.653], [2.839, 2.444, 19.046], [2.373, 8.844, 22.912], [9.373, 3.597, 22.932], [9.371, 4.971, 24.401], [2.374, 2.157, 24.452], [8.985, 3.269, 14.944], [5.873, 8.844, 22.912], [2.37, 7.633, 19.123], [5.703, 2.342, 18.016], [7.626, 4.828, 20.249], [5.482, 7.673, 17.964], [4.001, 5.023, 20.352], [4.189, 10.196, 20.357], [7.622, 6.263, 24.026], [4.122, 6.264, 24.026], [5.914, 8.935, 20.75], [9.372, 7.412, 24.447], [5.871, 10.218, 24.379], [2.165, 6.122, 20.499], [2.371, 4.971, 24.401], [5.874, 3.596, 22.933], [2.525, 3.615, 20.7], [4.258, 6.643, 19.194], [2.37, 0.859, 20.126], [0.622, 6.263, 24.025], [0.548, 6.782, 18.718], [4.121, 5.004, 22.447], [0.624, 1.007, 24.015], [9.944, 1.006, 19.17], [7.38, 3.072, 19.021], [9.467, 3.759, 20.766], [0.622, 5.005, 22.445], [5.872, 4.972, 24.4], [7.623, 5.005, 22.446], [2.423, 8.922, 20.817], [0.623, 2.482, 22.636], [9.376, 10.216, 24.38], [2.372, 7.413, 24.445], [4.081, 9.133, 18.69], [4.123, 7.727, 22.63], [0.622, 7.726, 22.628], [9.373, 8.842, 22.912], [6.835, 6.446, 19.318], [10.471, 4.273, 16.061], [2.375, 3.596, 22.932], [9.374, 2.156, 24.454], [7.622, 7.726, 22.629], [7.625, 2.481, 22.638], [2.571, 4.323, 15.942], [8.805, 2.37, 16.857], [10.668, 5.547, 20.322], [5.876, 2.156, 24.454], [2.374, 10.218, 24.38], [5.828, 4.207, 20.876], [7.397, 8.671, 18.239], [4.118, 10.252, 22.427], [8.724, 10.525, 16.7], [1.27, 9.372, 18.589], [3.082, 6.444, 15.258], [3.901, 9.611, 12.526], [7.304, 9.469, 15.191], [3.688, 1.639, 17.33], [9.376, 4.898, 18.659], [0.832, 6.068, 12.703], [2.661, 9.996, 16.808], [5.621, 4.924, 14.146], [2.131, 9.228, 14.581], [7.792, 9.854, 12.616], [1.163, 3.093, 18.012], [9.728, 6.422, 16.867], [0.498, 0.83, 13.51], [5.895, 3.577, 16.367], [4.099, 2.528, 14.712], [4.967, 8.894, 16.345], [7.75, 3.674, 13.422]]}, "notes_on_the_results": {"known_limit": "Where our DFT code holds a lanthanide's 4f shell in the core, it uses pslibrary's PAW files with an added f projector. That projector was set by agreement with VASP, so a repeat in VASP isn't wholly independent. "}, "run_times": ["melt and quench of 2 cells with the learned potential PET-MAD, 64 runs (163 atoms): 4,009 to 5,451 s each on 4 vCPUs (AMD EPYC).", "r²SCAN relaxation in our DFT code, 128 runs (163 atoms): 138 to 1,197 s each on 16 vCPUs (AMD EPYC, Intel Xeon).", "HSE06 single point in our DFT code, 4 runs (163 atoms): 580 to 788 s each on 16 vCPUs (AMD EPYC)."]}